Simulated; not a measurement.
{"formula": "SrHf(AsO4)2", "space_group": "C2/m", "property": "large polarons", "method": {"name": "r²SCAN, by Fröhlich's model and Feynman's solution of it, from the band masses, the Born charges and the vibrations at Γ", "program": "dft", "known_error": "In our tests on six simple semiconductors and halides, the electrons' coupling lay within 20% of the value that follows from measurements in five (listed by Devreese, arXiv:cond-mat/0004497) and was half of it in CuCl (whose measured phonon we took from memory), and holes, edges of d or f bands and compounds of Pb, Bi or Po weren't tested."}, "notes": ["The values leave out spin–orbit coupling.", "The remaining notes are on the crystal's structure and ground state.", "The gap in r²SCAN is typically 20 to 30% too narrow, by our tests."], "caution": "Some of these results are doubtful; see the notes after them.", "structure": {"cell": {"a": 8.433, "b": 5.583, "c": 7.578, "beta": 92.24}, "sites": [["Sr", "2a", 0, 0, 0], ["Hf", "2c", 0, 0, 0.5], ["As", "4i", 0.3667, 0, 0.7268], ["O", "4i", 0.2374, 0, 0.5525], ["O", "4i", 0.2939, 0, 0.9258], ["O", "8j", 0.0193, 0.2503, 0.296]], "relaxed_in": "r²SCAN", "starting_structure": "a calculated one, made by putting other elements into a structure from the Materials Project or the Crystallography Open Database and relaxing it with the learned potential PET-OMat"}, "values": {"electron_frohlich_coupling": null, "electron_polaron_binding_meV": null, "electron_polaron_mass_m_e": null, "hole_frohlich_coupling": null, "hole_polaron_binding_meV": null, "hole_polaron_mass_m_e": null, "mean_longitudinal_polar_phonon_meV": null}, "ground_state": {"method": "r²SCAN", "program": "dft", "energy_above_hull_meV_per_atom": 7, "magnetic_order": "none"}, "notes_on_the_results": {"notes": ["A vibration at Γ is imaginary, at 38i cm⁻¹, so the crystal would distort. That vibration's kinetic energy is 52% Sr and 43% O. The model can't be solved with that vibration. ε∞, which doesn't depend on the vibrations, is 3.06."]}, "run_times": {"this_property": ["r²SCAN DFPT Γ-point phonons, permittivity and Born charges with their ground state (12 atoms, 48 k-points, further k-points of its own for the field's response): 31 s on 16 vCPUs (Intel Xeon).", "r²SCAN single point with band energies (12 atoms, 48 k-points, bands at 105 k-points): 10 s on 16 vCPUs (Intel Xeon).", "r²SCAN single point with band energies, 2 runs (12 atoms, 48 k-points, bands at 5 k-points): 13 to 16 s each on 4 vCPUs (Intel Xeon).", "Together these used 13 vCPU-minutes."]}}